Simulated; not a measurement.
{"formula": "Hf2Pd3", "space_group": "Cmcm", "property": "electric field gradients and quadrupole couplings", "method": {"name": "r²SCAN", "program": "our DFT code", "known_error": "In our tests on 74 crystals, 83 quadrupole couplings of various elements lay typically 10% from the measured ones, and within 25% four times in five, though small ones can be far off."}, "notes": ["The gradients are for atoms at rest. Vzz is the tensor's principal value of largest size. A coupling is the size of eQVzz/h, for the isotope's tabulated quadrupole moment Q (Stone, IAEA, INDC(NDS)-0833, 2021). A site's number counts its element's sites in the structure's order.", "Spin–orbit coupling is left out, which can move the gradients at and beside Hf. In our tests it moved some heavy elements' by next to nothing, and Bi's in Bi₂Se₃ by over half."], "caution": "Some of these results are doubtful; see the notes after them.", "structure": {"cell": {"a": 14.784, "b": 4.858, "c": 4.841}, "sites": [["Hf", "8g", 0.11, 0.2433, 0.25], ["Pd", "4c", 0, 0.7265, 0.25], ["Pd", "8g", 0.1966, 0.7393, 0.25]], "relaxed_in": "r²SCAN", "starting_structure": "a calculated one from the Alexandria database"}, "values": {"sites": {"Hf": {"Vzz_1e21_V_per_m2": 5.72, "asymmetry": 0.15, "Vzz_axis": "at 42° to its shortest bond (to Pd)", "isotope": "177Hf", "quadrupole_coupling_size_MHz": 466, "highest_NQR_line_MHz": 99.6}, "Pd1": {"Vzz_1e21_V_per_m2": -5.33, "asymmetry": 0.1, "isotope": "105Pd", "quadrupole_coupling_size_MHz": 85.0, "highest_NQR_line_MHz": 25.4}, "Pd2": {"Vzz_1e21_V_per_m2": -6.7, "asymmetry": 0.01, "isotope": "105Pd", "quadrupole_coupling_size_MHz": 107, "highest_NQR_line_MHz": 32.1}}}, "ground_state": {"method": "r²SCAN", "program": "our DFT code", "energy_above_hull_meV_per_atom": 0, "magnetic_order": "none"}, "notes_on_the_results": {"notes": ["The gradient at Pd1 and Pd2 is what is left of large parts that cancel. In our repeats of gradients over 0.3 × 10²¹ V/m² that passed our other checks, our DFT code's and VASP's sizes differed by over a quarter at 3 of 36 sites of Pd and 12 of 55 of Pt.", "At Pd1 and Pd2, a coarser mesh of k-points may change the gradient by up to a quarter, or by 0.04 × 10²¹ V/m² where it is small."]}, "run_times": {"this_property": ["Our DFT code, r²SCAN single point with electric field gradients, 2 runs (10 atoms): 18 s (1,080 k-points) and 32 s (2,304 k-points) on 16 vCPUs (AMD EPYC)."]}}